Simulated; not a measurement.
{"material": "amorphous SiO₂/largely crystalline HfO₂ with an oxide layer of 75% Ga and 25% Eu", "family": "dipole layers between amorphous silica and largely crystalline hafnia", "design": {"dopant": "Eu", "codopant": "Ga", "share": 75}, "added_cations_1e14_per_cm2": {"Eu": 1.81, "Ga": 5.44}, "method": "Learned potentials made this structure. NEP89 quenched the two films, and PET-MAD relaxed them, and then, with every mass set to 25 u, melted the middle of the stack at 5000 K, held it at 3200 K for 4.5 ps, cooled it to 1400 K in 9 ps and then to 100 K, and relaxed it. r²SCAN in VASP at 420 eV (PAW, Γ point, dipole correction) then relaxed it for up to 12 steps, towards 0.12 eV/Å. Atoms tagged 0 stayed where the potentials put them, and those tagged 2 moved as one body. A threshold shift is the vacuum step of a blank, which is the same stack with a layer of HfO₂, less this stack's. The learned potential is poor for open 4f shells, so it melted Y in place of Eu, and only the DFT relaxation tells the two apart. There Eu is trivalent, with its 4f electrons held in the core, so their levels are left out of the gap. Our DFT code has no PAW file of Eu, Gd or Yb with 4f in the core, so VASP calculated these cells. The undoped ones are our DFT code's.", "check_against_measurements": "This method missed its check: for six elements, differences between mean shifts were 0.32 V off, where 0.25 was allowed and predicting no change gives 0.44. That supports a large change's direction, and not its size. The other quantities are unchecked. No measured shift was compared for Eu. No measured shift was compared for Ga.", "limits": "There is no silicon channel, gate metal or fixed charge, and the layer was put at the interface by hand. The potentials have no explicit long-range electrostatics. PET-MAD's energies favour large dipoles more than r²SCAN's do, so it probably exaggerates differences between layers. The slab's free faces can set its gap. The melt's height is fixed by an assumed volume for each oxide, which the added thickness mostly repeats.", "note": "This is one small glass. Its step scatters from glass to glass by 0.6 to 1.2 V, depending on the layer, so only the mean of many is a prediction. A state's shares are of its weight inside VASP's PAW spheres, and another division would give other shares.", "zero_of_the_shifts": "The blank only adds HfO₂ to HfO₂, which should shift nothing, yet its vacuum step lies 0.26 ± 0.05 V from that of the stack with no layer, for an unknown cause. So the zero of these shifts is unsure by about that much, and those from the blank were mostly more negative than the measured ones. This layer's mean shift is negative from the blank and positive from the stack with no layer, so the calculation doesn't show which way it moves a threshold.", "threshold_shift_of_all_cells_V": {"mean": -0.096, "standard_error": 0.076, "cells": 128, "mean_from_the_stack_with_no_layer": 0.169}, "r2SCAN": {"vacuum_step_hafnia_less_silica_eV": -0.383, "slab_gap_eV": 3.63, "highest_filled_state_shares": {"O": 0.91, "Si": 0.0, "Hf": 0.08, "Ga": 0.0, "Eu": 0.0}, "lowest_empty_state_shares": {"O": 0.49, "Si": 0.17, "Hf": 0.05, "Ga": 0.24, "Eu": 0.05}, "threshold_shift_V": -0.986, "largest_force_left_eV_per_angstrom": 0.095, "dopants": {"Eu": {"effective_coordination_number": 5.56, "oxygen_bond_angstrom": 2.323, "share_of_its_oxygens_on_Si": 0.08, "share_of_its_oxygens_on_Hf": 0.83}, "Ga": {"effective_coordination_number": 3.88, "oxygen_bond_angstrom": 1.859, "share_of_its_oxygens_on_Si": 0.42, "share_of_its_oxygens_on_Hf": 0.58}}, "Si_O_Si_bridges": 42, "oxygens_on_one_Si": 12, "O_O_bonds": 0}, "structure_from_the_learned_potentials": {"cell_angstrom": [10.5, 10.5, 29.0], "elements": "O O Si O O O O Si Si O O Si O O O Si O O Si Si Si O O Si O O O Si O O Si Si O O O O O Si Si O O O Si Si O O Si O O Si O O O O O O O O O Si O Si Si O O O O Si Si O O Si Hf O O O Hf Hf O O O Hf O Hf O Hf Hf O O Hf Hf O O O O Hf O O O O Hf Hf O Hf Hf O O O O O O O O O Hf Hf Hf Hf O O O O O Hf O O Hf O O O O Hf O O O Hf Hf O O O Hf O O O Ga O O Ga O Ga O O O Eu O O Eu Ga Ga O Ga O O O", "tags": "10001011101011000110110111110011001110110101000100010101111001010000100011221212111121222222212221121212211211221112122212211111111212221122122111111111111111111111", "positions_angstrom": [[9.529, 2.332, 10.736], [0.514, 7.755, 8.175], [7.578, 5.099, 6.214], [5.448, 2.96, 7.568], [9.957, 10.28, 11.12], [6.96, 9.418, 5.997], [10.058, 7.837, 11.905], [7.96, 2.383, 11.267], [2.926, 0.386, 9.673], [1.35, 4.02, 5.63], [9.862, 7.189, 14.735], [0.034, 3.964, 6.614], [1.487, 1.081, 10.173], [4.155, 8.558, 12.146], [3.249, 5.728, 5.86], [6.077, 6.374, 8.468], [7.47, 6.648, 5.64], [9.741, 6.239, 9.896], [10.323, 1.03, 10.187], [3.808, 7.034, 6.624], [5.958, 4.57, 10.704], [6.796, 1.428, 10.625], [5.039, 7.69, 5.795], [5.705, 9.036, 12.309], [0.394, 5.255, 11.942], [7.394, 3.842, 10.796], [4.616, 6.091, 14.351], [9.019, 5.879, 14.358], [6.71, 7.757, 7.901], [0.316, 5.029, 7.805], [6.028, 0.175, 9.941], [2.739, 8.324, 12.862], [4.504, 6.445, 7.998], [2.979, 3.756, 7.701], [8.092, 2.093, 12.836], [1.563, 9.415, 12.505], [9.854, 4.572, 14.719], [4.164, 3.02, 8.525], [9.699, 6.307, 11.542], [6.468, 9.408, 10.894], [4.05, 3.232, 5.377], [1.845, 5.951, 9.798], [5.555, 2.891, 5.962], [10.434, 9.331, 12.31], [9.461, 0.794, 8.808], [3.743, 1.508, 8.933], [9.966, 0.881, 7.278], [4.373, 10.422, 10.364], [0.534, 10.145, 6.966], [2.902, 4.169, 6.11], [2.411, 9.718, 8.705], [6.132, 6.051, 10.041], [6.595, 4.036, 5.45], [7.481, 5.809, 15.015], [0.008, 2.388, 7.002], [5.572, 10.275, 13.382], [8.578, 5.893, 12.687], [2.801, 4.417, 11.952], [2.304, 6.902, 12.266], [0.559, 6.25, 8.816], [9.084, 4.483, 6.048], [5.007, 0.002, 14.883], [1.488, 8.949, 7.62], [4.769, 3.789, 9.881], [8.576, 0.774, 6.468], [6.12, 1.372, 5.787], [6.996, 5.216, 7.749], [7.029, 0.372, 6.723], [1.89, 5.614, 11.405], [2.605, 8.134, 6.734], [6.599, 0.377, 8.347], [6.583, 7.89, 6.276], [4.216, 0.32, 19.403], [2.916, 8.983, 20.007], [6.471, 5.503, 23.615], [1.552, 0.255, 21.809], [9.279, 3.611, 19.416], [2.663, 9.002, 22.091], [2.731, 7.59, 17.765], [9.328, 3.753, 21.61], [5.162, 9.18, 15.835], [4.437, 3.527, 19.566], [5.822, 3.684, 16.544], [1.673, 2.088, 18.285], [4.028, 2.005, 23.579], [3.625, 7.153, 15.862], [0.076, 0.251, 23.196], [4.082, 0.255, 21.615], [9.277, 2.004, 23.57], [2.666, 2.004, 22.1], [7.913, 5.502, 22.087], [9.276, 5.507, 23.566], [6.472, 8.998, 23.615], [2.796, 2.105, 19.979], [1.22, 2.003, 23.623], [5.327, 0.249, 23.2], [4.079, 3.752, 21.616], [8.032, 8.969, 19.986], [0.283, 6.612, 18.531], [6.798, 3.75, 21.808], [6.706, 5.34, 17.416], [5.326, 7.25, 23.193], [7.737, 7.13, 17.954], [5.326, 3.751, 23.201], [7.914, 2.002, 22.093], [8.484, 5.436, 19.939], [2.953, 5.519, 19.833], [1.549, 3.753, 21.81], [5.417, 1.925, 19.964], [8.189, 2.03, 20.035], [9.326, 7.251, 21.604], [6.799, 0.251, 21.806], [10.301, 1.595, 18.741], [0.632, 3.95, 18.616], [1.85, 5.511, 18.109], [0.074, 3.752, 23.198], [4.12, 2.554, 16.175], [2.663, 5.504, 22.093], [1.218, 5.505, 23.617], [9.33, 0.256, 21.608], [3.513, 3.448, 14.426], [4.077, 7.25, 21.609], [6.471, 1.999, 23.619], [6.677, 8.825, 17.243], [2.343, 0.169, 18.208], [4.478, 1.422, 17.735], [8.972, 0.212, 19.423], [5.646, 5.125, 19.074], [3.217, 3.706, 17.857], [10.379, 9.158, 19.042], [2.843, 8.3, 14.464], [0.074, 7.252, 23.19], [7.532, 0.326, 17.932], [1.545, 7.253, 21.798], [4.029, 9.0, 23.566], [7.913, 9.001, 22.085], [7.291, 1.994, 16.788], [5.363, 9.236, 18.849], [6.797, 7.252, 21.798], [1.22, 8.999, 23.615], [9.188, 7.322, 19.418], [9.278, 9.003, 23.561], [4.027, 5.505, 23.571], [0.651, 1.694, 13.972], [4.054, 4.676, 13.25], [3.49, 0.65, 15.001], [0.701, 9.749, 15.995], [9.315, 1.341, 13.928], [5.339, 6.906, 17.057], [6.344, 6.263, 13.612], [5.82, 1.309, 15.482], [8.079, 3.726, 17.771], [8.091, 9.092, 15.989], [4.397, 7.293, 19.39], [2.322, 5.613, 16.083], [5.635, 4.892, 12.307], [1.266, 3.748, 14.613], [1.649, 9.005, 18.561], [1.602, 0.599, 15.21], [8.714, 1.71, 15.595], [9.728, 8.915, 15.29], [9.631, 9.913, 13.623], [1.872, 2.238, 16.247], [6.6, 7.878, 12.947]]}, "structure_after_r2SCAN": {"cell_angstrom": [10.5, 10.5, 29.0], "elements": "O O Si O O O O Si Si O O Si O O O Si O O Si Si Si O O Si O O O Si O O Si Si O O O O O Si Si O O O Si Si O O Si O O Si O O O O O O O O O Si O Si Si O O O O Si Si O O Si Hf O O O Hf Hf O O O Hf O Hf O Hf Hf O O Hf Hf O O O O Hf O O O O Hf Hf O Hf Hf O O O O O O O O O Hf Hf Hf Hf O O O O O Hf O O Hf O O O O Hf O O O Hf Hf O O O Hf O O O Ga O O Ga O Ga O O O Eu O O Eu Ga Ga O Ga O O O", "tags": "10001011101011000110110111110011001110110101000100010101111001010000100011221212111121222222212221121212211211221112122212211111111212221122122111111111111111111111", "positions_angstrom": [[9.566, 2.131, 10.869], [0.514, 7.755, 8.175], [7.578, 5.099, 6.214], [5.448, 2.96, 7.568], [10.041, 10.006, 10.91], [6.96, 9.418, 5.997], [10.108, 7.612, 11.891], [7.964, 2.259, 11.278], [2.943, 0.374, 9.683], [1.35, 4.02, 5.63], [9.891, 6.874, 14.653], [0.034, 3.964, 6.614], [1.508, 1.047, 10.204], [4.158, 8.268, 11.852], [3.249, 5.728, 5.86], [6.077, 6.374, 8.468], [7.47, 6.648, 5.64], [9.731, 6.154, 9.852], [10.352, 0.9, 10.189], [3.808, 7.034, 6.624], [6.058, 4.465, 10.61], [6.812, 1.274, 10.679], [5.039, 7.69, 5.795], [5.706, 8.755, 12.079], [0.397, 5.029, 11.828], [7.476, 3.689, 10.626], [4.647, 5.863, 14.154], [9.034, 5.574, 14.284], [6.71, 7.757, 7.901], [0.316, 5.029, 7.805], [6.033, 0.087, 9.913], [2.792, 8.12, 12.694], [4.504, 6.445, 7.998], [2.979, 3.756, 7.701], [8.028, 2.038, 12.861], [1.615, 9.213, 12.329], [9.845, 4.249, 14.604], [4.164, 3.02, 8.525], [9.7, 6.114, 11.494], [6.451, 9.205, 10.678], [4.05, 3.232, 5.377], [1.857, 5.912, 9.758], [5.555, 2.891, 5.962], [10.479, 9.131, 12.175], [9.461, 0.794, 8.808], [3.743, 1.508, 8.933], [9.966, 0.881, 7.278], [4.386, 10.41, 10.362], [0.534, 10.145, 6.966], [2.902, 4.169, 6.11], [2.411, 9.718, 8.705], [6.18, 5.984, 10.023], [6.595, 4.036, 5.45], [7.486, 5.523, 14.914], [0.008, 2.388, 7.002], [5.559, 9.966, 13.161], [8.583, 5.65, 12.608], [2.784, 4.204, 11.836], [2.292, 6.66, 12.265], [0.559, 6.25, 8.816], [9.084, 4.483, 6.048], [5.005, -0.281, 14.662], [1.488, 8.949, 7.62], [4.79, 3.763, 9.855], [8.576, 0.774, 6.468], [6.12, 1.372, 5.787], [6.996, 5.216, 7.749], [7.029, 0.372, 6.723], [1.896, 5.438, 11.326], [2.605, 8.134, 6.734], [6.599, 0.377, 8.347], [6.583, 7.89, 6.276], [4.17, 0.008, 19.077], [2.874, 8.68, 19.693], [6.439, 5.164, 23.284], [1.52, -0.084, 21.478], [9.268, 3.265, 19.114], [2.631, 8.663, 21.759], [2.718, 7.272, 17.473], [9.297, 3.414, 21.279], [5.174, 8.908, 15.626], [4.394, 3.233, 19.27], [5.783, 3.382, 16.347], [1.63, 1.781, 17.979], [3.997, 1.666, 23.248], [3.647, 6.89, 15.642], [0.045, -0.087, 22.865], [4.05, -0.083, 21.284], [9.246, 1.666, 23.239], [2.634, 1.666, 21.768], [7.881, 5.163, 21.756], [9.244, 5.169, 23.235], [6.441, 8.659, 23.284], [2.769, 1.779, 19.653], [1.188, 1.664, 23.292], [5.296, -0.09, 22.868], [4.048, 3.413, 21.284], [8.017, 8.63, 19.671], [0.286, 6.302, 18.231], [6.766, 3.412, 21.477], [6.72, 5.012, 17.185], [5.294, 6.911, 22.862], [7.732, 6.816, 17.674], [5.295, 3.412, 22.869], [7.883, 1.663, 21.761], [8.464, 5.1, 19.608], [2.902, 5.158, 19.516], [1.517, 3.414, 21.478], [5.376, 1.621, 19.592], [8.154, 1.695, 19.707], [9.295, 6.913, 21.272], [6.767, -0.088, 21.474], [10.283, 1.286, 18.496], [0.6, 3.633, 18.276], [1.822, 5.179, 17.787], [0.042, 3.414, 22.867], [4.098, 2.261, 15.921], [2.631, 5.166, 21.762], [1.187, 5.166, 23.286], [9.299, -0.082, 21.277], [3.603, 3.119, 14.152], [4.045, 6.911, 21.278], [6.44, 1.66, 23.288], [6.684, 8.521, 17.011], [2.297, -0.131, 17.893], [4.47, 1.03, 17.383], [8.956, -0.122, 19.131], [5.627, 4.808, 18.82], [3.196, 3.372, 17.561], [10.338, 8.831, 18.727], [2.964, 8.145, 14.278], [0.042, 6.913, 22.859], [7.499, -0.037, 17.673], [1.514, 6.914, 21.467], [3.997, 8.662, 23.234], [7.881, 8.663, 21.754], [7.206, 1.67, 16.615], [5.341, 8.954, 18.561], [6.765, 6.913, 21.466], [1.189, 8.661, 23.284], [9.18, 6.988, 19.116], [9.246, 8.664, 23.229], [3.996, 5.166, 23.239], [0.624, 1.401, 13.717], [4.131, 4.428, 13.083], [3.492, 0.367, 14.718], [0.714, 9.446, 15.759], [9.277, 1.121, 13.83], [5.344, 6.59, 16.795], [6.401, 6.036, 13.486], [5.833, 1.031, 15.216], [8.057, 3.408, 17.497], [8.025, 8.784, 15.68], [4.43, 6.953, 19.087], [2.362, 5.32, 15.778], [5.747, 4.656, 12.21], [1.304, 3.496, 14.177], [1.614, 8.688, 18.234], [1.615, 0.302, 14.957], [8.696, 1.358, 15.511], [9.706, 8.635, 15.104], [9.616, 9.694, 13.444], [1.87, 1.952, 15.946], [6.623, 7.598, 12.682]]}, "run_times": ["melt and quench of 2 cells with the learned potential PET-MAD, 64 runs (164 atoms): 3,142 to 5,667 s each on 4 vCPUs (AMD EPYC).", "r²SCAN relaxation in VASP, 128 runs (164 atoms): 1,102 to 7,473 s each on 16 vCPUs (AMD EPYC, Intel Xeon).", "HSE06 single point in VASP, 4 runs (164 atoms): 1,458 to 1,995 s each on 16 vCPUs (AMD EPYC, Intel Xeon)."]}